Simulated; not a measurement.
{"material": "amorphous SiO₂/largely crystalline HfO₂ with an oxide layer of 75% V and 25% Y", "family": "dipole layers between amorphous silica and largely crystalline hafnia", "design": {"dopant": "V", "codopant": "Y", "share": 25}, "added_cations_1e14_per_cm2": {"V": 5.44, "Y": 1.81}, "method": "Learned potentials made this structure. NEP89 quenched the two films, and PET-MAD relaxed them, and then, with every mass set to 25 u, melted the middle of the stack at 5000 K, held it at 3200 K for 4.5 ps, cooled it to 1400 K in 9 ps and then to 100 K, and relaxed it. r²SCAN at 500 eV (PAW, Γ point, dipole correction) then relaxed it for up to 12 steps, towards 0.12 eV/Å. Atoms tagged 0 stayed where the potentials put them, and those tagged 2 moved as one body. The undoped stacks' and crystalline oxides' values were calculated beforehand in the DFT code, with the same PAW files. A threshold shift is the vacuum step of a blank, which is the same stack with a layer of HfO₂, less this stack's.", "check_against_measurements": "This method missed its check: for six elements, differences between mean shifts were 0.32 V off, where 0.25 was allowed and predicting no change gives 0.44. That supports a large change's direction, and not its size. The other quantities are unchecked. No measured shift was compared for V. Measured with Y alone, in other stacks: −0.14 V for 0.1 nm of its oxide, and −0.22 V for 0.7 nm (Zheng et al., IEEE Transactions on Electron Devices, 2022).", "limits": "There is no silicon channel, gate metal or fixed charge, and the layer was put at the interface by hand. The potentials have no explicit long-range electrostatics. PET-MAD's energies favour large dipoles more than r²SCAN's do, so it probably exaggerates differences between layers. The slab's free faces can set its gap. The melt's height is fixed by an assumed volume for each oxide, which the added thickness mostly repeats.", "note": "This is one small glass. Its step scatters from glass to glass by 0.6 to 1.2 V, depending on the layer, so only the mean of many is a prediction. A state's shares are as the DFT code divides it among the atoms, and another division would give other shares.", "zero_of_the_shifts": "The blank only adds HfO₂ to HfO₂, which should shift nothing, yet its vacuum step lies 0.26 ± 0.05 V from that of the stack with no layer, for an unknown cause. So the zero of these shifts is unsure by about that much, and those from the blank were mostly more negative than the measured ones.", "threshold_shift_of_all_cells_V": {"mean": -0.318, "standard_error": 0.074, "cells": 126, "mean_from_the_stack_with_no_layer": -0.05}, "r2SCAN": {"vacuum_step_hafnia_less_silica_eV": -0.724, "slab_gap_eV": 1.79, "highest_filled_state_shares": {"O": 0.95, "Si": 0.0, "Hf": 0.05, "V": 0.0, "Y": 0.0}, "lowest_empty_state_shares": {"O": 0.27, "Si": 0.01, "Hf": 0.0, "V": 0.72, "Y": 0.0}, "threshold_shift_V": -0.043, "largest_force_left_eV_per_angstrom": 0.111, "dopants": {"V": {"effective_coordination_number": 3.83, "oxygen_bond_angstrom": 1.713, "share_of_its_oxygens_on_Si": 0.23, "share_of_its_oxygens_on_Hf": 0.41}, "Y": {"effective_coordination_number": 5.32, "oxygen_bond_angstrom": 2.274, "share_of_its_oxygens_on_Si": 0.5, "share_of_its_oxygens_on_Hf": 0.33}}, "Si_O_Si_bridges": 44, "oxygens_on_one_Si": 8, "O_O_bonds": 0}, "structure_from_the_learned_potentials": {"cell_angstrom": [10.5, 10.5, 30.0], "elements": "O Si Si O O Si Si O O Si O O O O O O Si Si O O O O O Si O O O O O Si O O Si Si Si O O O O O Si O Si O O Si O Si O O O O O O Si Si Si O Si O Si O O O O O Si Si Si O O O O O Hf O O O O O Hf O Hf O Hf O O O O Hf O O O O O Hf O Hf Hf O Hf O O Hf Hf O O O O Hf O O Hf O O Hf Hf O Hf Hf O Hf Hf O O O Hf O O O O Hf O Hf O O Hf Hf O O O O O O V Y O O V O O O O O V V V V O O Y O O O O O O O O O", "tags": "10001001011011011111001100001111101001110010110010011001110010110010011122221221212122121122222112222121121211221221121211111121211221122211111111111111111111111111111111", "positions_angstrom": [[1.244, 3.298, 10.866], [0.858, 0.258, 6.598], [0.683, 7.931, 6.25], [0.767, 7.976, 7.88], [7.396, 2.156, 12.984], [5.648, 7.048, 6.504], [1.409, 3.101, 6.663], [4.572, 6.209, 12.65], [6.904, 7.275, 5.452], [3.517, 1.231, 11.715], [0.142, 7.629, 11.283], [8.52, 2.298, 8.125], [4.914, 2.058, 11.959], [6.359, 10.406, 12.053], [2.857, 6.079, 7.97], [3.58, 10.231, 12.178], [3.552, 7.109, 13.494], [6.436, 1.493, 11.873], [8.398, 8.957, 11.545], [2.094, 8.675, 9.979], [10.346, 3.455, 6.405], [1.143, 9.414, 5.716], [2.245, 1.762, 12.72], [9.978, 9.129, 11.401], [4.306, 6.373, 5.848], [8.108, 4.556, 6.904], [7.948, 8.412, 7.537], [8.141, 2.042, 5.652], [0.272, 9.873, 12.563], [7.873, 2.778, 9.543], [9.268, 5.774, 11.901], [2.146, 6.071, 10.488], [5.557, 6.4, 11.381], [8.178, 8.204, 5.916], [6.867, 9.196, 11.135], [1.36, 10.481, 8.121], [1.685, 6.778, 5.722], [3.028, 1.554, 10.187], [6.549, 9.439, 9.557], [2.396, 7.736, 12.515], [8.206, 0.493, 6.206], [6.148, 6.028, 7.653], [8.776, 2.686, 13.613], [6.993, 0.261, 7.301], [7.858, 6.93, 13.955], [1.714, 7.507, 11.041], [1.627, 2.932, 8.25], [8.802, 3.104, 6.729], [10.158, 9.689, 9.863], [5.395, 8.51, 7.234], [6.852, 3.969, 9.155], [8.816, 3.662, 10.553], [4.704, 6.307, 10.0], [9.749, 0.4, 6.72], [2.838, 5.842, 6.376], [2.327, 2.928, 9.697], [8.274, 5.2, 10.769], [6.777, 5.344, 11.418], [6.639, 9.308, 7.969], [1.596, 1.596, 6.03], [1.028, 2.82, 12.393], [2.412, 4.269, 6.09], [6.067, 7.891, 11.551], [7.11, 1.663, 10.387], [9.667, 7.594, 5.726], [8.064, 9.692, 5.211], [3.332, 5.647, 9.461], [0.899, 9.18, 8.971], [7.376, 5.182, 8.221], [8.319, 5.971, 9.312], [9.183, 2.127, 15.061], [3.485, 4.052, 9.598], [4.524, 6.513, 22.978], [4.194, 8.262, 24.788], [3.045, 10.013, 24.363], [7.002, 4.763, 24.742], [5.929, 3.043, 19.167], [9.447, 8.266, 24.786], [7.045, 10.016, 22.783], [0.665, 3.019, 19.216], [0.381, 1.263, 23.256], [0.633, 6.526, 19.129], [5.638, 4.762, 23.264], [5.594, 10.121, 19.307], [3.048, 3.012, 24.36], [1.75, 4.768, 24.739], [3.156, 4.875, 20.873], [7.051, 6.507, 22.781], [8.635, 3.004, 19.133], [7.289, 9.925, 20.612], [4.521, 3.013, 22.97], [4.52, 10.016, 22.978], [9.772, 6.516, 22.973], [1.749, 1.263, 24.729], [9.446, 4.768, 24.789], [1.997, 10.048, 20.724], [3.227, 8.475, 20.438], [8.301, 6.513, 24.366], [5.636, 1.265, 23.267], [9.444, 1.259, 24.784], [8.299, 3.014, 24.371], [7.27, 5.782, 16.618], [1.796, 3.017, 22.776], [2.036, 3.085, 20.646], [4.618, 4.722, 19.427], [7.051, 3.014, 22.784], [3.176, 1.17, 20.75], [9.772, 3.017, 22.98], [0.642, 1.216, 21.122], [9.852, 1.343, 19.466], [9.766, 10.013, 22.968], [7.005, 8.263, 24.734], [9.897, 4.688, 19.342], [1.796, 10.01, 22.775], [1.8, 6.512, 22.776], [7.277, 3.02, 20.69], [7.303, 6.481, 20.698], [4.19, 1.268, 24.788], [4.97, 8.144, 19.263], [3.048, 6.512, 24.364], [3.5, 6.485, 18.908], [4.681, 1.454, 19.424], [2.08, 6.593, 20.518], [5.872, 8.18, 21.163], [0.656, 4.787, 21.061], [9.04, 9.965, 19.355], [0.387, 4.767, 23.261], [5.978, 6.259, 19.192], [1.752, 8.265, 24.733], [0.034, 6.336, 14.554], [0.689, 8.334, 21.011], [8.299, 10.012, 24.365], [7.002, 1.267, 24.743], [9.721, 8.103, 19.51], [8.566, 8.1, 21.119], [4.192, 4.759, 24.783], [0.385, 8.267, 23.258], [5.634, 8.264, 23.264], [7.175, 8.309, 19.119], [5.884, 1.334, 21.143], [5.894, 4.724, 21.152], [8.346, 1.237, 20.872], [8.472, 4.781, 20.856], [9.567, 1.321, 17.434], [2.278, 10.187, 17.392], [2.113, 9.887, 13.669], [8.554, 4.275, 13.963], [1.133, 10.289, 18.837], [8.879, 2.681, 16.728], [5.578, 7.848, 17.202], [8.518, 8.169, 16.919], [1.207, 3.99, 13.518], [7.112, 2.917, 16.64], [2.909, 5.97, 14.515], [1.345, 5.199, 14.764], [6.2, 4.431, 16.313], [7.331, 7.322, 17.576], [9.015, 5.924, 13.626], [3.587, 0.658, 17.806], [1.763, 10.495, 15.825], [3.753, 6.804, 16.572], [1.531, 4.791, 16.292], [4.745, 4.818, 17.226], [10.022, 2.309, 12.633], [3.405, 3.083, 19.142], [5.747, 4.52, 14.797], [3.774, 8.25, 14.579], [9.643, 4.108, 17.117], [8.638, 6.397, 18.928], [2.853, 8.598, 17.473]]}, "structure_after_r2SCAN": {"cell_angstrom": [10.5, 10.5, 30.0], "elements": "O Si Si O O Si Si O O Si O O O O O O Si Si O O O O O Si O O O O O Si O O Si Si Si O O O O O Si O Si O O Si O Si O O O O O O Si Si Si O Si O Si O O O O O Si Si Si O O O O O Hf O O O O O Hf O Hf O Hf O O O O Hf O O O O O Hf O Hf Hf O Hf O O Hf Hf O O O O Hf O O Hf O O Hf Hf O Hf Hf O Hf Hf O O O Hf O O O O Hf O Hf O O Hf Hf O O O O O O V Y O O V O O O O O V V V V O O Y O O O O O O O O O", "tags": "10001001011011011111001100001111101001110010110010011001110010110010011122221221212122121122222112222121121211221221121211111121211221122211111111111111111111111111111111", "positions_angstrom": [[1.214, 3.223, 10.881], [0.858, 0.258, 6.598], [0.683, 7.931, 6.25], [0.767, 7.976, 7.88], [7.325, 2.071, 12.947], [5.648, 7.048, 6.504], [1.409, 3.101, 6.663], [4.506, 6.078, 12.652], [6.904, 7.275, 5.452], [3.443, 1.102, 11.709], [0.067, 7.506, 11.144], [8.52, 2.298, 8.125], [4.841, 1.937, 11.928], [6.342, 10.33, 12.023], [2.857, 6.079, 7.97], [3.516, 10.103, 12.169], [3.446, 6.947, 13.48], [6.373, 1.415, 11.831], [8.353, 8.83, 11.504], [2.068, 8.626, 9.986], [10.346, 3.455, 6.405], [1.143, 9.414, 5.716], [2.178, 1.635, 12.708], [9.933, 9.007, 11.361], [4.306, 6.373, 5.848], [8.108, 4.556, 6.904], [7.948, 8.412, 7.537], [8.141, 2.042, 5.652], [0.233, 9.68, 12.558], [7.85, 2.758, 9.543], [9.154, 5.734, 11.989], [2.089, 5.982, 10.432], [5.495, 6.322, 11.394], [8.178, 8.204, 5.916], [6.822, 9.1, 11.126], [1.36, 10.481, 8.121], [1.685, 6.778, 5.722], [2.962, 1.463, 10.181], [6.519, 9.385, 9.555], [2.298, 7.568, 12.479], [8.206, 0.493, 6.206], [6.148, 6.028, 7.653], [8.73, 2.472, 13.608], [6.993, 0.261, 7.301], [7.658, 6.646, 14.097], [1.652, 7.413, 10.983], [1.627, 2.932, 8.25], [8.802, 3.104, 6.729], [10.149, 9.669, 9.867], [5.395, 8.51, 7.234], [6.852, 3.969, 9.155], [8.783, 3.63, 10.572], [4.664, 6.249, 10.001], [9.749, 0.4, 6.72], [2.838, 5.842, 6.376], [2.304, 2.865, 9.708], [8.225, 5.162, 10.793], [6.718, 5.274, 11.42], [6.639, 9.308, 7.969], [1.596, 1.596, 6.03], [0.958, 2.674, 12.381], [2.412, 4.269, 6.09], [5.999, 7.817, 11.568], [7.049, 1.641, 10.352], [9.667, 7.594, 5.726], [8.064, 9.692, 5.211], [3.308, 5.578, 9.448], [0.899, 9.18, 8.971], [7.376, 5.182, 8.221], [8.299, 5.956, 9.345], [9.084, 1.771, 15.005], [3.472, 3.983, 9.608], [4.218, 5.87, 23.012], [3.888, 7.62, 24.823], [2.74, 9.37, 24.397], [6.697, 4.12, 24.777], [5.659, 2.424, 19.186], [9.141, 7.623, 24.82], [6.74, 9.374, 22.818], [0.392, 2.384, 19.261], [0.076, 0.621, 23.291], [0.33, 5.881, 19.161], [5.332, 4.12, 23.299], [5.285, 9.51, 19.32], [2.742, 2.37, 24.395], [1.445, 4.126, 24.773], [2.865, 4.26, 20.91], [6.746, 5.864, 22.816], [8.364, 2.376, 19.166], [7.006, 9.286, 20.647], [4.216, 2.37, 23.004], [4.214, 9.373, 23.013], [9.467, 5.874, 23.008], [1.443, 0.621, 24.763], [9.14, 4.126, 24.824], [1.706, 9.395, 20.772], [2.929, 7.812, 20.502], [7.996, 5.871, 24.4], [5.331, 0.623, 23.302], [9.138, 0.616, 24.819], [7.994, 2.372, 24.406], [7.03, 5.14, 16.672], [1.49, 2.374, 22.811], [1.754, 2.447, 20.692], [4.334, 4.107, 19.463], [6.746, 2.371, 22.819], [2.889, 0.514, 20.767], [9.466, 2.375, 23.015], [0.339, 0.559, 21.138], [9.568, 0.718, 19.481], [9.46, 9.371, 23.002], [6.699, 7.62, 24.769], [9.615, 4.056, 19.411], [1.49, 9.368, 22.81], [1.495, 5.87, 22.811], [6.994, 2.383, 20.724], [6.995, 5.829, 20.761], [3.885, 0.625, 24.823], [4.661, 7.555, 19.258], [2.742, 5.87, 24.398], [3.189, 5.838, 18.911], [4.407, 0.846, 19.465], [1.78, 5.961, 20.556], [5.579, 7.564, 21.179], [0.369, 4.148, 21.102], [8.797, 9.338, 19.37], [0.081, 4.125, 23.296], [5.686, 5.666, 19.234], [1.447, 7.623, 24.768], [-0.08, 6.202, 14.584], [0.379, 7.703, 21.027], [7.994, 9.37, 24.399], [6.696, 0.625, 24.778], [9.411, 7.457, 19.5], [8.245, 7.476, 21.116], [3.887, 4.116, 24.818], [0.08, 7.624, 23.292], [5.328, 7.622, 23.299], [6.884, 7.753, 19.098], [5.592, 0.706, 21.176], [5.595, 4.088, 21.181], [8.057, 0.598, 20.886], [8.18, 4.13, 20.93], [9.347, 0.76, 17.407], [2.16, 9.608, 17.444], [2.066, 9.66, 13.69], [8.574, 4.055, 14.017], [0.975, 9.674, 18.829], [8.712, 2.15, 16.717], [5.372, 7.159, 17.202], [8.418, 7.452, 17.115], [1.074, 3.802, 13.559], [6.945, 2.334, 16.612], [2.753, 5.774, 14.442], [1.198, 5.038, 14.767], [5.965, 3.818, 16.332], [7.1, 6.679, 17.669], [8.882, 5.74, 13.715], [3.359, 0.232, 17.733], [1.565, 9.79, 15.892], [3.518, 6.159, 16.668], [1.458, 4.691, 16.318], [4.503, 4.184, 17.254], [9.955, 2.134, 12.583], [3.129, 2.47, 19.208], [5.525, 3.975, 14.81], [3.638, 8.084, 14.553], [9.478, 3.552, 17.195], [8.304, 5.735, 19.021], [2.955, 8.103, 17.665]]}, "run_times": ["melt and quench of 2 cells with the learned potential PET-MAD, 64 runs (170 atoms): 2,615 to 6,395 s each on 4 vCPUs (AMD EPYC, Intel Xeon).", "r²SCAN relaxation, 128 runs (170 atoms): 99 to 728 s each on 16 vCPUs (AMD EPYC, Intel Xeon).", "HSE06 single point, 4 runs (170 atoms): 606 to 1,028 s each on 16 vCPUs (AMD EPYC, Intel Xeon)."]}